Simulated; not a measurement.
{"formula": "ZnF2", "space_group": "P4_2/mnm", "property": "shifts of the vibrations at Γ with pressure", "method": {"name": "harmonic modes at Γ, from force constants by perturbation theory in r²SCAN, in cells with 2% less and more volume, with the shape and atoms relaxed", "program": "The DFT code, with our own scripts for the modes and their slopes", "known_error": "In our tests on 14 insulators without moments, half of 62 measured slopes, all under 10 cm⁻¹ per GPa, were met within 0.4, and nine in ten within 1.1."}, "notes": ["A Grüneisen parameter is −d ln ν/d ln V, and a slope is that times the frequency over the bulk modulus, both at zero pressure and 0 K.", "In our tests, two codes' Grüneisen parameters differed by up to 0.15 for lines above 170 cm⁻¹, and mostly by up to 0.4 for those from 90 to 150, and none under 90 was compared. For a line near 90 cm⁻¹ that pressure softens fast, they were −5.9 and −4.4.", "Polar modes are taken at their transverse frequencies.", "The remaining notes are on the crystal's structure and ground state.", "The gap of a halide in r²SCAN is typically 25 to 35% too narrow, by our tests."], "values": {"highest_mode_slope_cm-1_per_GPa": 7.3, "highest_mode_gruneisen_parameter": 1.63, "least_gruneisen_parameter_of_modes_from_50_cm-1": -15.4, "modes": [{"frequency_cm-1": 59, "symmetry": "B1g", "allowed_in": "Raman", "gruneisen_parameter": -15.4, "slope_cm-1_per_GPa": -7.8, "kinetic_energy_and_motion": "F 100%"}, {"frequency_cm-1": 119, "symmetry": "B1u", "allowed_in": "neither Raman nor infrared", "gruneisen_parameter": -0.2, "slope_cm-1_per_GPa": -0.2, "kinetic_energy_and_motion": "Zn 84%, F 16%"}, {"frequency_cm-1": 168, "symmetry": "Eu", "allowed_in": "infrared", "gruneisen_parameter": -0.9, "slope_cm-1_per_GPa": -1.3, "kinetic_energy_and_motion": "F 73%, Zn 27%"}, {"frequency_cm-1": 246, "symmetry": "Eu", "allowed_in": "infrared", "gruneisen_parameter": 1.58, "slope_cm-1_per_GPa": 3.4, "kinetic_energy_and_motion": "Zn 98%"}, {"frequency_cm-1": 248, "symmetry": "Eg", "allowed_in": "Raman", "gruneisen_parameter": 2.16, "slope_cm-1_per_GPa": 4.6, "kinetic_energy_and_motion": "F 100%"}, {"frequency_cm-1": 251, "symmetry": "A2g", "allowed_in": "neither Raman nor infrared", "gruneisen_parameter": 0.28, "slope_cm-1_per_GPa": 0.6, "kinetic_energy_and_motion": "F 100%"}, {"frequency_cm-1": 297, "symmetry": "A2u", "allowed_in": "infrared", "gruneisen_parameter": 1.69, "slope_cm-1_per_GPa": 4.3, "kinetic_energy_and_motion": "F 63%, Zn 37%; stretches Zn–F"}, {"frequency_cm-1": 343, "symmetry": "A1g", "allowed_in": "Raman", "gruneisen_parameter": 2.5, "slope_cm-1_per_GPa": 7.4, "kinetic_energy_and_motion": "F 100%; stretches Zn–F"}, {"frequency_cm-1": 360, "symmetry": "B1u", "allowed_in": "neither Raman nor infrared", "gruneisen_parameter": 1.78, "slope_cm-1_per_GPa": 5.5, "kinetic_energy_and_motion": "F 84%, Zn 16%; stretches Zn–F"}, {"frequency_cm-1": 388, "symmetry": "Eu", "allowed_in": "infrared", "gruneisen_parameter": 2.71, "slope_cm-1_per_GPa": 9.1, "kinetic_energy_and_motion": "F 88%; stretches Zn–F"}, {"frequency_cm-1": 521, "symmetry": "B2g", "allowed_in": "Raman", "gruneisen_parameter": 1.63, "slope_cm-1_per_GPa": 7.3, "kinetic_energy_and_motion": "F 100%; stretches Zn–F"}], "bulk_modulus_GPa": 116, "percent_change_of_axes_for_1_percent_of_volume": {"a": 0.42, "c": 0.16}}, "measured": ["The measured highest Raman-active phonon that isn't an LO mode is 522 cm⁻¹, at room temperature, by Raman scattering, on a single crystal (Porto et al., Physical Review, 1967).", "A measured frequency includes anharmonicity, which a harmonic one leaves out, and a mode that the measurement doesn't see can lie higher.", "Measured: bulk modulus 105.2 GPa (adiabatic).", "Measured: bulk modulus 105.15 GPa (rutile, 296 K, adiabatic, Hill average from single-crystal elastic constants, ultrasonic pulse)."], "structure": {"cell": {"a": 4.703, "c": 3.127}, "sites": [["Zn", "2a", 0, 0, 0], ["F", "4f", 0.3032, 0.3032, 0]], "relaxed_in": "r²SCAN", "starting_structure": "a measured one from the Crystallography Open Database"}, "ground_state": {"method": "r²SCAN", "program": "dft", "energy_above_hull_meV_per_atom": 0, "magnetic_order": "none"}, "notes_on_the_results": {"notes": ["A separate calculation of its harmonic spectrum, by frozen waves, found no imaginary mode at its own wavevectors."]}, "run_times": {"this_property": ["r²SCAN relaxation in a fixed cell, 5 runs (6 atoms, 512 k-points): from 8 s (1 step) to 11 s (3 steps) on 4 vCPUs (AMD EPYC), summing to 50 s.", "r²SCAN DFPT Γ-point phonons with their ground state, 3 runs (6 atoms, 128 k-points): 18 to 19 s each on 4 vCPUs (AMD EPYC), summing to 55 s.", "Together these used 7.0 vCPU-minutes."]}}